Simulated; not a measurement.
{"defect": "interstitial F", "place": "2.8 Å inside the electrode from interface 1", "stack": "amorphous SiO₂ between Mo(110) electrodes with 1.8 more O per nm²", "series": ["Interstitial F, in a stack of amorphous SiO₂ between Mo(110) electrodes with 1.8 more O per nm², by its depth", "Interstitial F inside the electrode, for amorphous SiO₂ between electrodes, by the electrode"], "model": "The clean cell has 210 atoms and an area of 112 Å², with sides of 10.3 and 10.9 Å. It repeats the electrode and the oxide with no vacuum, so it's a shorted capacitor with two interfaces, whose outer planes of metal are 19.5 Å apart. The electrode is 5 atomic planes of bcc Mo(110). It has r²SCAN's lattice. The oxide has 2 O atoms beyond its formula for each interface. The learned potential PET-MAD melted the oxide and cooled it over 19 ps to its bulk's density, with springs that kept the electrode whole, the silica fully bonded and the layers from mixing. r²SCAN took the lowest of 2 such stacks, tried 14 local disturbances on it (none of the last round lowered it by over 0.06 eV), and relaxed its atoms and period. It is one model, and a real interface has many structures. A barrier comes from a straight line through the oxide's inner potentials, extended towards the metal, though in a glass they can bend. ", "method": "Plane-wave PAW DFT, with waves that fade out about a cutoff of 510 eV and end at 561, a shifted 2×2×1 k-mesh and 0.2 eV of Gaussian smearing, extrapolated to none. The meta-GGA r²SCAN relaxed all the atoms. The screened hybrid HSE06, the meta-GGA LAK and the GGA PBEsol are single points on its structures. Each functional's last run had a search for lower electronic states, and a free spin unless a note says otherwise. A hybrid gives the oxide the widest gap of these, and is the least suited to the metal. The learned potential PET-MAD tried it in 14 voids of this region, and relaxed 25 more starts around the best. r²SCAN relaxed 5 of the resulting forms. Before r²SCAN's lowest form was chosen, another learned potential relaxed 64 distortions of the best so far, and r²SCAN relaxed 3 of the new forms that it gave. The lattice is the clean stack's. Every formation energy includes r²SCAN's step to a 4×4×1 mesh, which is −0.03 eV. The oxide's band edges are its bulk's in the same functional, lined up by the potential at its inner atoms. A glass's lie in the tails of its bands. The cell is neutral, so any charge on the defect comes from the electrodes, whose Fermi level sets it. Every value is for this cell's 8.9 × 10¹³ defects per cm², with no correction to a lone defect. Inside the oxide that density favours smaller charges, lowers a positive defect's levels and raises a negative one's. No value has vibrations or temperature.", "known_errors": "Against 10 measured barriers for electrons, in stacks with stoichiometric interfaces, HSE06 was 1.34 eV off on average (42% of their size), mostly too low. That failed our check, as it did no better between like cases than predicting no change. Against 8 measured barriers for electrons, in stacks with oxidised interfaces, HSE06 was 0.80 eV off on average (25% of their size), mostly too low. That failed our check, as it did no better between like cases than predicting no change. A defect's shift of the barrier had the measured sign in 9 of 9 cases in HSE06, as a median over sites, though 7 of those medians were under 0.1 eV. No formation energy or size of a shift was checked. Where this model's barriers differ from a real gate's, a defect inside the oxide can take another charge there, and its energy differs by about its charge times that. In r²SCAN, doubling the cell's area (at one k-point) lowered the formation energies of charged defects inside the oxide by 0.07 to 0.21 eV in HfO₂ (four cases, averaging 3.5% of their mean size) and by 0.4 to 0.5 eV in SiO₂ (three, 23%). It moved two in amorphous Al₂O₃ by −0.1 and +0.7 eV, the second of which had rebuilt the small cell's glass, and two at an interface by up to 0.06 eV. A harder search, from other random starts, agreed within 0.02 eV in 22 of 23 sampled cases, and lowered one O vacancy in a glass by 1.4 eV (23%). Both used only PET-MAD. Further starts from another learned potential lowered 5 of 50 cases by over 0.1 eV, by a median of 0.4 eV (19%) and up to 4.8, and the method says whether this case had those. No search annealed, so a lower form can still be missed, above all in a glass.", "notes": ["In r²SCAN the bonding also changed over 5 Å from the defect (Mo7–O154), which is particular to this model, and the bands' shifts include that dipole."], "conventions": "A formation energy exchanges atoms with F₂ molecules. Edges and peaks count from the Fermi level, and the near atoms' places from the defect, with z rising through the oxide from interface 1 to 2. The barrier runs from the Fermi level to the oxide's conduction edge. The bands' shift fades towards a far electrode because the two are shorted. The barrier's shift follows that of the bands back to the nearer interface, and a positive one raises the electrode's effective work function.", "formation_energy_eV": {"HSE06": 1.35, "r²SCAN": 0.91, "PBEsol": 1.16}, "electron_barrier_of_the_clean_interface_eV": {"HSE06": 3.04, "LAK": 2.46, "r²SCAN": 2.7, "PBEsol": 2.35}, "shift_of_that_barrier_eV": {"HSE06": -0.08, "LAK": -0.07, "r²SCAN": -0.07, "PBEsol": -0.07}, "agreement_of_the_functionals": {"formation_energy": "the same sign in all, with a spread of 0.75 eV, or 75% of its mean size", "shift_of_the_barrier": "the same sign in all, with a spread of 0.01 eV, or 14% of its mean size"}, "relaxed_structure": {"r²SCAN": {"bonds_angstrom": {"F211": {"Mo57": 2.02, "Mo38": 2.03, "Mo58": 2.09, "Mo53": 2.09}}, "new_bonds_between_host_atoms_angstrom": {"Mo7–O154": 2.27}, "broken_bonds_angstrom": {"Mo38–Mo57": 3.84, "Mo53–Mo58": 3.56}, "largest_move_of_a_host_atom_angstrom": {"within 5 Å": 0.38, "beyond": 0.53}, "near_atoms_angstrom": {"F211": [0.0, 0.0, 0.0], "Mo57": [1.18, -1.36, 0.91], "Mo38": [-0.54, 0.7, -1.82], "Mo58": [-1.88, -0.47, 0.78], "Mo53": [0.9, 1.76, 0.67], "Mo42": [-0.2, -2.18, -1.61], "Mo37": [2.27, -0.1, -1.66], "Mo70": [-0.44, 0.66, 2.89], "Mo54": [-1.9, 2.32, 0.69], "Mo62": [-1.42, -3.16, 0.69], "Mo43": [-2.85, -1.46, -1.61], "Mo52": [3.41, 0.9, 0.64], "Mo74": [-0.29, -2.23, 2.83], "Mo34": [1.98, 2.63, -1.61], "Mo39": [-3.09, 1.27, -1.62], "Mo69": [2.29, 0.04, 2.96], "Mo35": [-0.69, 3.33, -1.6]}}}, "other_minima_without_the_electronic_search": {"r²SCAN": [{"eV_higher": 0.05, "bonded_to": "four Mo"}, {"eV_higher": 0.15, "bonded_to": "four Mo"}]}, "electrons": {"HSE06": {"oxide_edges_nearest_the_defect_in_the_clean_stack_eV": {"valence": -4.43, "conduction": 3.04}, "bader_charges": {"F211": -0.85, "Mo57": 0.2, "Mo38": 0.12, "Mo58": 0.21, "Mo53": 0.22}, "their_changes_from_the_clean_stack": {"Mo57": 0.15, "Mo38": 0.12, "Mo58": 0.15, "Mo53": 0.17}, "spin_on_the_near_atoms_muB": 0.0, "shift_of_the_oxide's_bands_eV_by_distance_from_that_interface": {"4 Å": -0.06, "7 Å": -0.06, "10 Å": -0.06, "13 Å": -0.06, "16 Å": -0.04}}, "LAK": {"oxide_edges_nearest_the_defect_in_the_clean_stack_eV": {"valence": -3.76, "conduction": 2.46}, "bader_charges": {"F211": -0.83, "Mo57": 0.19, "Mo38": 0.1, "Mo58": 0.2, "Mo53": 0.22}, "their_changes_from_the_clean_stack": {"Mo57": 0.13, "Mo38": 0.1, "Mo58": 0.13, "Mo53": 0.15}, "spin_on_the_near_atoms_muB": 0.03, "shift_of_the_oxide's_bands_eV_by_distance_from_that_interface": {"4 Å": -0.05, "7 Å": -0.05, "10 Å": -0.06, "13 Å": -0.06, "16 Å": -0.03}}, "r²SCAN": {"oxide_edges_nearest_the_defect_in_the_clean_stack_eV": {"valence": -3.66, "conduction": 2.7}, "bader_charges": {"F211": -0.83, "Mo57": 0.19, "Mo38": 0.12, "Mo58": 0.21, "Mo53": 0.21}, "their_changes_from_the_clean_stack": {"Mo57": 0.14, "Mo38": 0.12, "Mo58": 0.15, "Mo53": 0.16}, "spin_on_the_near_atoms_muB": 0.0, "shift_of_the_oxide's_bands_eV_by_distance_from_that_interface": {"4 Å": -0.05, "7 Å": -0.05, "10 Å": -0.06, "13 Å": -0.06, "16 Å": -0.03}}, "PBEsol": {"oxide_edges_nearest_the_defect_in_the_clean_stack_eV": {"valence": -3.28, "conduction": 2.35}, "bader_charges": {"F211": -0.81, "Mo57": 0.18, "Mo38": 0.14, "Mo58": 0.2, "Mo53": 0.2}, "their_changes_from_the_clean_stack": {"Mo57": 0.15, "Mo38": 0.13, "Mo58": 0.15, "Mo53": 0.16}, "spin_on_the_near_atoms_muB": 0.0, "shift_of_the_oxide's_bands_eV_by_distance_from_that_interface": {"4 Å": -0.05, "7 Å": -0.05, "10 Å": -0.06, "13 Å": -0.05, "16 Å": -0.03}}}, "run_times": ["survey of an interstitial's places with the learned potential PET-MAD (211 atoms): 100 s on 16 vCPUs (AMD EPYC).", "search of the defect's forms with the learned potential PET-MAD (211 atoms): 248 s on 16 vCPUs (Intel Xeon).", "relaxation with r²SCAN, 9 runs (210 to 211 atoms): 91 to 1,082 s each on 16 vCPUs (AMD EPYC, AMD EPYC 9755, Intel Xeon, Intel Xeon 6975P-C).", "single point with r²SCAN, 4 runs (210 to 211 atoms): 262 to 1,336 s each on 16 vCPUs (AMD EPYC, Intel Xeon, Intel Xeon 6975P-C).", "relaxations with a learned potential, and not DFT (211 atoms): 8 s on one shared H100.", "relaxation with r²SCAN (210 atoms): 15 s on one H100.", "single point with HSE06 (210 atoms): 191 s on one H200.", "single point with HSE06 (211 atoms): 328 s on one H100.", "single point with LAK (210 atoms): 1,260 s on 16 vCPUs (AMD EPYC).", "run in the DFT code that needed a larger machine (211 atoms): 2,020 s on 16 vCPUs (Intel Xeon).", "single point with LAK (211 atoms): 60 s on one H100.", "single point with PBEsol (210 atoms): 340 s on 16 vCPUs (AMD EPYC).", "single point with PBEsol (211 atoms): 23 s on one H100."]}